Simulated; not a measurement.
{"formula": "YWN3", "space_group": "R3c", "property": "lattice thermal conductivity", "of": {"temperature_K": 600}, "method": {"name": "the phonons' Boltzmann equation with three-phonon, four-phonon and isotope scattering, and wave-like tunnelling between branches, on forces from r²SCAN", "program": "The DFT code, phono3py 4.13 and FourPhonon 1.3, with our own scripts for the force constants", "known_error": "In our test of r²SCAN near 300 K on 7 crystals with such strongly damped phonons, it was typically a factor of 1.4 from the measured value, and mostly too low."}, "notes": ["The crystal is taken as perfectly ordered, and any mixing of its elements on one kind of site, as in a solid solution, would usually lower the conductivity, and greatly if their masses differ widely.", "The conductivity is a mean over directions, for the perfect lattice as it is at 0 K, whether or not that survives to this temperature.", "The force constants were fitted to the forces in 142 randomly displaced supercells, with Born charges found by perturbation theory with r²SCAN.", "The strongest bonds set the cubic forces' share, which says little of a loosely held atom.", "The carriers' medians are weighted by the heat that each mode carries, and that of the free path needn't be the product of the other two. These medians follow whichever modes still carry the heat, so more scattering can raise them.", "Branches are counted from the lowest at each wavevector.", "The phonons' mesh has 729 wavevectors, and a listed mode's share of the heat is that of all its equivalent wavevectors together. The modes nearest Γ also stand for the longer waves that the mesh misses, so their shares, and those of the lowest frequencies, depend on the mesh.", "Tunnelling between branches is in the conductivity, and is left out of the shares of the heat and of the medians.", "Wavevectors q are in the reciprocal axes of the conventional cell.", "The values leave out spin–orbit coupling.", "The remaining notes are on the crystal's structure and ground state.", "The gap in r²SCAN is typically 20 to 30% too narrow, by our tests.", "With spin–orbit coupling a gap in r²SCAN is usually too narrow, so it needn't be nearer the real one than the gap without."], "caution": "Some of these results are doubtful; see the notes after them.", "structure": {"cell": {"a": 5.544, "c": 13.78}, "sites": [["Y", "6a", 0, 0, 0], ["W", "6a", 0, 0, 0.2412], ["N", "18b", 0.0857, 0.3364, 0.3018]], "relaxed_in": "r²SCAN", "starting_structure": "a calculated one from the Materials Project"}, "values": {"conductivity_W_per_m_K": 4.0, "conductivity_by_axis_W_per_m_K": {"a": 4.4, "b": 4.4, "c": 3.4}, "isotopically_pure_conductivity_W_per_m_K": 4.0, "conductivity_in_100_nm_grains_W_per_m_K": 3.2, "conductivity_by_axis_within_one_100_nm_grain_W_per_m_K": {"a": 3.5, "b": 3.5, "c": 2.7}, "frequency_below_which_heat_is_carried_in_100_nm_grains_cm-1": {"50%": 83, "90%": 353}, "percent_of_heat_by_the_lowest_three_branches_in_100_nm_grains": 65, "lattice_thermal_diffusivity_mm2_per_s": 1.3, "isochoric_heat_capacity_MJ_per_m3_K": 3.1, "heat_carriers": {"median_free_path_nm": 16, "median_speed_km_per_s": 3.2, "median_lifetime_ps": 4.1, "percent_of_heat_capacity_that_carries_half_the_heat": 0.76}, "frequency_below_which_heat_is_carried_cm-1": {"50%": 69, "90%": 297}, "percent_of_heat_by_frequency_cm-1": {"0 to 50": 26, "50 to 100": 43, "100 to 150": 11, "150 to 200": 7, "200 to 250": 2, "250 to 300": 2, "300 to 350": 2, "350 to 400": 1, "400 to 450": 2, "450 to 500": 2, "over 500": 3}, "percent_of_heat_by_branch": {"1": 18, "2": 23, "3": 32, "4": 3, "5": 2, "6": 1, "7 to 30": 21}, "modes_that_carry_the_most_heat": [{"branch": 3, "at": "q = (1/9, 0, 0)", "equivalent_wavevectors": 6, "frequency_cm-1": 52, "speed_km_per_s": 6.5, "lifetime_ps": 17, "percent_of_heat": 10.4}, {"branch": 3, "at": "q = (0, 0, 1/3)", "equivalent_wavevectors": 2, "frequency_cm-1": 47, "speed_km_per_s": 5.8, "lifetime_ps": 25, "percent_of_heat": 4.8}, {"branch": 2, "at": "q = (1/9, 0, 0)", "equivalent_wavevectors": 6, "frequency_cm-1": 27, "speed_km_per_s": 3.4, "lifetime_ps": 28, "percent_of_heat": 4.7}, {"branch": 3, "at": "q = (0, 1/9, 1/3)", "equivalent_wavevectors": 6, "frequency_cm-1": 68, "speed_km_per_s": 5.8, "lifetime_ps": 9.0, "percent_of_heat": 4.0}, {"branch": 3, "at": "q = (1/9, 0, 1/3)", "equivalent_wavevectors": 6, "frequency_cm-1": 71, "speed_km_per_s": 6.0, "lifetime_ps": 6.9, "percent_of_heat": 3.3}, {"branch": 1, "at": "q = (1/9, 0, 0)", "equivalent_wavevectors": 6, "frequency_cm-1": 25, "speed_km_per_s": 3.7, "lifetime_ps": 13, "percent_of_heat": 2.6}, {"branch": 2, "at": "q = (1/9, 0, 1/3)", "equivalent_wavevectors": 6, "frequency_cm-1": 37, "speed_km_per_s": 3.1, "lifetime_ps": 18, "percent_of_heat": 2.3}, {"branch": 2, "at": "q = (0, 1/9, 1/3)", "equivalent_wavevectors": 6, "frequency_cm-1": 40, "speed_km_per_s": 3.5, "lifetime_ps": 13, "percent_of_heat": 2.1}], "heat_capacity_weighted_anharmonic_linewidth_percent_of_frequency": 4.9, "cubic_forces_at_classical_thermal_displacements_percent_of_harmonic": 20, "four_phonon_percent_of_heat_carrying_phonons_scattering": 8, "tunnelling_percent_of_conductivity": 17}, "ground_state": {"method": "r²SCAN", "program": "dft", "energy_above_hull_meV_per_atom": 46, "magnetic_order": "none"}, "notes_on_the_results": {"notes": ["The conductivity would be 8% higher without four-phonon scattering, and 1% lower in the relaxation-time approximation.", "Our own correction for the longest sound waves, which phono3py's mesh samples poorly, gives 13% of the conductivity.", "The grains' walls are taken to scatter every phonon. The conductivity in grains includes 0.67 W/(m K) of tunnelling, which was calculated again with the walls' scattering added to the modes' widths. The values by axis within one grain include tunnelling.", "Tunnelling isn't calculated again for the mean values without four-phonon scattering and with one isotope of each element, but is held at 0.67 W/(m K).", "By the fitted force constants, the lowest optical mode at Γ is 134 cm⁻¹, moving the atoms mostly perpendicular to c, with 52% of its kinetic energy on Y, 36% on N and 12% on W; and the lowest mode of the waves that double the cell, at q = (1/2, 0, 1/2), is 83 cm⁻¹, moving the atoms mostly perpendicular to c, with 48% of its kinetic energy on W, 40% on Y and 12% on N. A mode can be low because its atoms are heavy, so these shares needn't show which atom is held most loosely.", "At 600 K its phonons are strongly damped. Heat then also shifts their frequencies, which is left out, and can change the value by a third or more.", "A separate calculation of its harmonic spectrum, by frozen waves, found no imaginary mode at its own wavevectors.", "The remaining notes are on the crystal's structure and ground state.", "The crystal lies 46 meV per atom above another structure of this formula, one from our own calculations in space group Pnma."]}, "run_times": {"this_property": ["Drawing of randomly displaced supercells: 2 s on 4 vCPUs (Intel Xeon).", "r²SCAN single point, 76 runs: from 5 s (50 atoms, 12 k-points) to 20 s (50 atoms, 3×3×3 k-mesh) on 16 vCPUs (AMD EPYC), summing to 11 min.", "r²SCAN single point, 70 runs: from 10 s (40 atoms, 9 k-points) to 26 s (40 atoms, 12 k-points) on 4 vCPUs (AMD EPYC), summing to 22 min.", "r²SCAN DFPT permittivity and Born charges with their ground state (10 atoms, 5×5×5 k-mesh, further k-points of its own for the field's response): 14 s on 16 vCPUs (AMD EPYC).", "phono3py and FourPhonon, phonon Boltzmann transport with three-phonon scattering and randomly sampled four-phonon processes, after a fit of force constants to given forces (10 atoms, 729 three-phonon q-points): 2.8 min on 16 vCPUs (AMD EPYC).", "Together these used 5.2 vCPU-hours."]}}